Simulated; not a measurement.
{"material": "amorphous Si₀.₉Y₀.₁O₁.₉₅ on Ge", "family": "amorphous insulators on silicon, germanium and other cubic channels", "design": {"channel": "Ge", "host": "Si", "guest": "Y", "share": 0.1, "nitrogen": 0}, "what": "one periodic stack of amorphous Si₀.₉Y₀.₁O₁.₉₅ and Ge(001), with two interfaces", "formula": "Y4Ge88O104Si41", "method": "A stack is periodic, with two abrupt interfaces on Ge(001), and has no native oxide, interlayer, hydrogen or fixed charge. The insulator has just enough extra anions to take the electrons of the faces' cut bonds. The insulator was melted and quenched between the faces by the learned potential PET-MAD, with every mass set to 25 u, under restraints that keep the channel whole, its back bonds free of anions, the anions apart and the film unpolarised. Then r²SCAN relaxed it for up to about eight steps at one k-point, with the channel's inner planes held, and lined up the two sides by the potentials at their atoms. The insulator's edges are medians over 6 cells of the glass alone, which PET-MAD quenched and r²SCAN relaxed. They are from PBE0 with 1/ε∞ of exact exchange, in one snapshot of PET-MAD's zero-point and 300 K vibrations. The channel's edges are HSE06's at r²SCAN's lattice, with the valence edge raised as spin–orbit coupling raises r²SCAN's. The code is our DFT code, but for the channel's lattice and spin–orbit shift and the glass's ε∞, which are VASP's.", "check_against_measurements": {"summary": "This method failed its check, against internal photoemission from one group on 12 channels and photoemission from seven groups on silicon. Between channels, a change in the insulator's conduction edge over the channel's valence edge was 0.68 eV off (root mean square), where 0.5 was allowed and predicting no change gives 0.70. A change of insulator was 0.69 eV off for electrons, against 0.64, and 0.87 for holes, against 0.92. Without silica, both were about twice as far off as predicting no change. Against internal photoemission, the conduction edges of insulators other than silica lay 0.5 eV too low on silicon, on average, and 0.5 eV too high on germanium. Barriers for holes were 0.7 eV too high on average, and Al₂O₃'s and HfO₂'s on silicon 0.9 to 2.3 eV too high. Nine of the alloy channels weren't compared, SiGe among them. The channel's gap, which the barrier for electrons subtracts, is unchecked, as are the density, the permittivity and the bonds.", "properties": {}}, "caveats": ["The potential feels no long-range field, and it sets where the ions near the interface end up, and so the interface's dipole. Melting eight pairs again in r²SCAN moved their mean barriers by up to 0.7 eV, and the standard errors leave that out.", "A stack has a gap if r²SCAN gives it over 0.3 eV at its one k-point. The others are averaged in, and the mean is unsound if they are the majority.", "By our own rule, a cell is partly crystallised if its cations' strongest Bragg peak is over half a perfect crystal's. Glassy ones have 0.15 to 0.4 of it, and some lie between.", "The hybrid's gaps of these glasses can miss those of real films by about 2 eV either way. Silica's is 9.9 eV against a measured 8.9 (Afanas'ev and Stesmans, 2000)."], "this_stack": {"electron_barrier_ev": 4.954, "hole_barrier_ev": 3.294, "r2scan_gap_at_one_k_point_ev": 0.052}, "mean_of_all_stacks": {"electron_barrier_ev": 4.234, "hole_barrier_ev": 4.007, "percent_with_a_gap": 60.0}, "partly_crystallised": false, "strongest_bragg_peak_of_the_cations": 0.188, "mean_atom_of_the_channel_faces": {"bonds_to_insulator_anions": 1.938, "bonds_to_insulator_cations": 0.0, "bonds_along_the_face": 0.125, "share_with_under_four_bonds": 0.062}, "largest_force_left_ev_angstrom": 0.237, "quench_ps": 13.8, "structure_from_learned_potential": {"lattice_angstrom": [[11.361, 0.0, 0.0], [0.0, 11.361, 0.0], [0.0, 0.0, 32.905]], "sites_fractional": [["Ge", 0.0233, 0.0157, 0.4362], ["Ge", 0.2574, 0.2099, 0.434], ["Ge", 0.997, 0.4893, 0.4461], ["Ge", 0.2059, 0.7205, 0.4419], ["Ge", 0.5203, 0.991, 0.436], ["Ge", 0.7004, 0.2083, 0.4364], ["Ge", 0.5106, 0.4979, 0.4348], ["Ge", 0.7862, 0.7583, 0.4226], ["Ge", 0.1269, 0.3676, 0.3965], ["Ge", 0.3975, 0.1142, 0.3876], ["Ge", 0.1255, 0.873, 0.3917], ["Ge", 0.3656, 0.621, 0.3961], ["Ge", 0.6335, 0.3732, 0.3878], ["Ge", 0.8752, 0.1247, 0.3919], ["Ge", 0.6223, 0.858, 0.3878], ["Ge", 0.8951, 0.6025, 0.3879], ["Ge", 0.0003, 0.2508, 0.3483], ["Ge", 0.2543, 0.9976, 0.3474], ["Ge", 0.0021, 0.7491, 0.3465], ["Ge", 0.2477, 0.4942, 0.3495], ["Ge", 0.5031, 0.2536, 0.3447], ["Ge", 0.7482, 0.9971, 0.3473], ["Ge", 0.4891, 0.7413, 0.3472], ["Ge", 0.7531, 0.502, 0.3449], ["Ge", 0.125, 0.125, 0.3021], ["Ge", 0.375, 0.375, 0.3021], ["Ge", 0.125, 0.625, 0.3021], ["Ge", 0.375, 0.875, 0.3021], ["Ge", 0.625, 0.125, 0.3021], ["Ge", 0.875, 0.375, 0.3021], ["Ge", 0.625, 0.625, 0.3021], ["Ge", 0.875, 0.875, 0.3021], ["Ge", 0.0, 0.0, 0.2589], ["Ge", 0.25, 0.25, 0.2589], ["Ge", 0.0, 0.5, 0.2589], ["Ge", 0.25, 0.75, 0.2589], ["Ge", 0.5, 0.0, 0.2589], ["Ge", 0.75, 0.25, 0.2589], ["Ge", 0.5, 0.5, 0.2589], ["Ge", 0.75, 0.75, 0.2589], ["Ge", 0.125, 0.375, 0.2158], ["Ge", 0.375, 0.125, 0.2158], ["Ge", 0.125, 0.875, 0.2158], ["Ge", 0.375, 0.625, 0.2158], ["Ge", 0.625, 0.375, 0.2158], ["Ge", 0.875, 0.125, 0.2158], ["Ge", 0.625, 0.875, 0.2158], ["Ge", 0.875, 0.625, 0.2158], ["Ge", 0.0, 0.25, 0.1726], ["Ge", 0.25, 0.0, 0.1726], ["Ge", 0.0, 0.75, 0.1726], ["Ge", 0.25, 0.5, 0.1726], ["Ge", 0.5, 0.25, 0.1726], ["Ge", 0.75, 0.0, 0.1726], ["Ge", 0.5, 0.75, 0.1726], ["Ge", 0.75, 0.5, 0.1726], ["Ge", 0.125, 0.125, 0.1295], ["Ge", 0.375, 0.375, 0.1295], ["Ge", 0.125, 0.625, 0.1295], ["Ge", 0.375, 0.875, 0.1295], ["Ge", 0.625, 0.125, 0.1295], ["Ge", 0.875, 0.375, 0.1295], ["Ge", 0.625, 0.625, 0.1295], ["Ge", 0.875, 0.875, 0.1295], ["Ge", 0.0105, 0.9988, 0.0869], ["Ge", 0.2523, 0.2486, 0.0831], ["Ge", 0.0063, 0.4999, 0.0856], ["Ge", 0.2477, 0.7514, 0.0867], ["Ge", 0.5073, 0.9968, 0.0856], ["Ge", 0.7524, 0.2451, 0.0881], ["Ge", 0.5068, 0.4966, 0.0881], ["Ge", 0.7517, 0.744, 0.0866], ["Ge", 0.1303, 0.3813, 0.0386], ["Ge", 0.3921, 0.1266, 0.0419], ["Ge", 0.1337, 0.8804, 0.0412], ["Ge", 0.3777, 0.6218, 0.0496], ["Ge", 0.64, 0.3789, 0.0461], ["Ge", 0.8914, 0.1328, 0.0468], ["Ge", 0.6348, 0.8699, 0.0429], ["Ge", 0.8778, 0.6224, 0.0436], ["Ge", 0.9535, 0.3058, 0.0039], ["Ge", 0.2899, 0.9832, 0.9993], ["Ge", 0.9944, 0.7584, 0.0023], ["Ge", 0.293, 0.4841, 0.0003], ["Ge", 0.5106, 0.2702, 0.0007], ["Ge", 0.7957, 0.9762, 0.0081], ["Ge", 0.484, 0.7555, 0.0056], ["Ge", 0.7897, 0.465, 0.0008], ["O", 0.9571, 0.6109, 0.6661], ["O", 0.9379, 0.9586, 0.8087], ["O", 0.9648, 0.5531, 0.824], ["O", 0.7558, 0.269, 0.4825], ["O", 0.3803, 0.6735, 0.7039], ["O", 0.5546, 0.2514, 0.5239], ["O", 0.2076, 0.1335, 0.6886], ["Si", 0.1315, 0.1817, 0.8543], ["O", 0.0215, 0.0053, 0.6651], ["Si", 0.8241, 0.8802, 0.7978], ["O", 0.4719, 0.416, 0.6191], ["Si", 0.5819, 0.5026, 0.6279], ["O", 0.8821, 0.1551, 0.7745], ["O", 0.8653, 0.889, 0.4298], ["Si", 0.5704, 0.3049, 0.8075], ["Si", 0.7624, 0.485, 0.5648], ["O", 0.6773, 0.4299, 0.6546], ["O", 0.5164, 0.0293, 0.8312], ["Si", 0.6634, 0.9468, 0.7329], ["O", 0.0625, 0.3372, 0.5556], ["O", 0.7921, 0.2405, 0.9142], ["Si", 0.3125, 0.0482, 0.9054], ["Si", 0.0684, 0.2022, 0.5752], ["Si", 0.0381, 0.6591, 0.7035], ["Si", 0.8336, 0.0658, 0.5804], ["O", 0.7573, 0.0189, 0.619], ["O", 0.2183, 0.7626, 0.4953], ["O", 0.3887, 0.7861, 0.6305], ["Si", 0.2837, 0.6094, 0.7334], ["Y", 0.3116, 0.4286, 0.8154], ["Si", 0.5343, 0.1151, 0.8692], ["O", 0.0607, 0.0277, 0.743], ["Si", 0.9357, 0.2775, 0.909], ["O", 0.8997, 0.9525, 0.5589], ["Si", 0.2153, 0.7091, 0.8135], ["O", 0.3873, 0.7002, 0.8985], ["O", 0.6392, 0.8159, 0.6109], ["O", 0.301, 0.5678, 0.9562], ["O", 0.5163, 0.6662, 0.964], ["O", 0.4163, 0.144, 0.8952], ["O", 0.8692, 0.3618, 0.7374], ["Si", 0.6996, 0.2481, 0.5275], ["O", 0.6996, 0.3033, 0.7878], ["O", 0.4252, 0.9696, 0.4754], ["O", 0.94, 0.4099, 0.8916], ["O", 0.2798, 0.3466, 0.658], ["O", 0.2652, 0.7116, 0.7675], ["Si", 0.1559, 0.6984, 0.5354], ["O", 0.6038, 0.6997, 0.5354], ["Y", 0.7989, 0.952, 0.4923], ["O", 0.3391, 0.2176, 0.4847], ["O", 0.2082, 0.297, 0.849], ["O", 0.7546, 0.4897, 0.855], ["O", 0.7901, 0.9078, 0.7506], ["O", 0.665, 0.054, 0.4534], ["Si", 0.9017, 0.3032, 0.6935], ["O", 0.5657, 0.8911, 0.7651], ["O", 0.8701, 0.5136, 0.595], ["O", 0.9453, 0.3907, 0.659], ["O", 0.1615, 0.5916, 0.7073], ["Si", 0.477, 0.1241, 0.6495], ["Si", 0.3316, 0.436, 0.6238], ["Si", 0.8881, 0.455, 0.8471], ["O", 0.5913, 0.3029, 0.7131], ["O", 0.7312, 0.4757, 0.9535], ["O", 0.3782, 0.9245, 0.898], ["O", 0.8491, 0.743, 0.8048], ["Si", 0.241, 0.2113, 0.6488], ["Si", 0.9935, 0.0687, 0.7841], ["Si", 0.0628, 0.8751, 0.6514], ["O", 0.1681, 0.0913, 0.4514], ["Si", 0.4706, 0.2799, 0.4845], ["O", 0.1375, 0.5556, 0.5333], ["O", 0.524, 0.0009, 0.633], ["O", 0.9042, 0.3393, 0.8184], ["O", 0.9839, 0.0006, 0.4862], ["Si", 0.9621, 0.5075, 0.6326], ["O", 0.1296, 0.2161, 0.6195], ["O", 0.2014, 0.0749, 0.8777], ["O", 0.9922, 0.2644, 0.9544], ["O", 0.0924, 0.1315, 0.8106], ["O", 0.6459, 0.5352, 0.5863], ["O", 0.241, 0.5869, 0.8356], ["Si", 0.5734, 0.906, 0.8145], ["Y", 0.2691, 0.0217, 0.5137], ["O", 0.0291, 0.7632, 0.5423], ["O", 0.4876, 0.2235, 0.777], ["O", 0.3167, 0.4869, 0.7538], ["O", 0.6708, 0.915, 0.5382], ["O", 0.5949, 0.2418, 0.9546], ["O", 0.0033, 0.2118, 0.7023], ["O", 0.3148, 0.5695, 0.638], ["Si", 0.1382, 0.4528, 0.5681], ["O", 0.7477, 0.3439, 0.5594], ["Si", 0.931, 0.8166, 0.5724], ["O", 0.9345, 0.1613, 0.5888], ["O", 0.6335, 0.0694, 0.9013], ["O", 0.355, 0.1519, 0.6272], ["Si", 0.6601, 0.2969, 0.6701], ["O", 0.7652, 0.5403, 0.5191], ["O", 0.3907, 0.8695, 0.9882], ["O", 0.6633, 0.9098, 0.6854], ["O", 0.4499, 0.4203, 0.4773], ["O", 0.0626, 0.7961, 0.6922], ["O", 0.7493, 0.0672, 0.9684], ["O", 0.3918, 0.3647, 0.9897], ["Si", 0.9667, 0.6681, 0.7953], ["O", 0.5058, 0.8076, 0.841], ["Si", 0.4051, 0.6665, 0.6561], ["Si", 0.29, 0.8379, 0.5992], ["O", 0.1887, 0.8876, 0.63], ["Si", 0.0745, 0.0915, 0.6995], ["O", 0.5392, 0.6188, 0.6511], ["O", 0.7864, 0.2362, 0.6764], ["O", 0.0881, 0.508, 0.6102], ["O", 0.0681, 0.6693, 0.9713], ["O", 0.5835, 0.2153, 0.64], ["Si", 0.6951, 0.1511, 0.9348], ["O", 0.762, 0.7448, 0.4781], ["O", 0.6035, 0.5963, 0.4613], ["O", 0.5384, 0.2306, 0.4446], ["Si", 0.6492, 0.9361, 0.6368], ["O", 0.3279, 0.9327, 0.5665], ["O", 0.7118, 0.9118, 0.8263], ["O", 0.8099, 0.7454, 0.5663], ["O", 0.4828, 0.4918, 0.9122], ["O", 0.9703, 0.6445, 0.7466], ["O", 0.0089, 0.1895, 0.8813], ["O", 0.5882, 0.2398, 0.8532], ["Si", 0.8386, 0.2898, 0.7789], ["O", 0.0958, 0.6152, 0.4502], ["O", 0.97, 0.8204, 0.6191], ["O", 0.2682, 0.0551, 0.953], ["Y", 0.6415, 0.4138, 0.8973], ["O", 0.2721, 0.4139, 0.5795], ["O", 0.4528, 0.1258, 0.699], ["O", 0.0774, 0.7435, 0.8104], ["O", 0.6449, 0.0877, 0.7386], ["O", 0.1408, 0.1163, 0.5472], ["O", 0.8923, 0.8733, 0.986], ["O", 0.2742, 0.8159, 0.8394], ["Si", 0.5399, 0.1832, 0.7329], ["Si", 0.6805, 0.6411, 0.4993], ["O", 0.236, 0.7239, 0.5746], ["Si", 0.3863, 0.8104, 0.8685], ["O", 0.7528, 0.123, 0.5436], ["Si", 0.6731, 0.7972, 0.5632], ["Si", 0.4223, 0.6033, 0.9312], ["O", 0.5056, 0.4201, 0.8218]]}, "structure_after_r2scan": {"lattice_angstrom": [[11.361, 0.0, 0.0], [0.0, 11.361, 0.0], [0.0, 0.0, 32.905]], "sites_fractional": [["Ge", 0.0072, 0.0124, 0.4322], ["Ge", 0.2391, 0.2216, 0.4302], ["Ge", 0.0038, 0.5013, 0.4478], ["Ge", 0.2039, 0.734, 0.4394], ["Ge", 0.4939, 0.0021, 0.437], ["Ge", 0.6728, 0.219, 0.4375], ["Ge", 0.5055, 0.5073, 0.4322], ["Ge", 0.778, 0.7703, 0.4212], ["Ge", 0.115, 0.3741, 0.393], ["Ge", 0.3833, 0.1225, 0.3863], ["Ge", 0.121, 0.8778, 0.3879], ["Ge", 0.3643, 0.6282, 0.3929], ["Ge", 0.624, 0.3784, 0.3858], ["Ge", 0.8635, 0.133, 0.3909], ["Ge", 0.6097, 0.8696, 0.389], ["Ge", 0.8889, 0.6084, 0.3894], ["Ge", 0.9972, 0.2493, 0.3472], ["Ge", 0.252, 0.9991, 0.3456], ["Ge", 0.9988, 0.747, 0.346], ["Ge", 0.2447, 0.4954, 0.3487], ["Ge", 0.5004, 0.2514, 0.3439], ["Ge", 0.7447, 0.9992, 0.3477], ["Ge", 0.4914, 0.7446, 0.3462], ["Ge", 0.7539, 0.5027, 0.3451], ["Ge", 0.125, 0.125, 0.3021], ["Ge", 0.375, 0.375, 0.3021], ["Ge", 0.125, 0.625, 0.3021], ["Ge", 0.375, 0.875, 0.3021], ["Ge", 0.625, 0.125, 0.3021], ["Ge", 0.875, 0.375, 0.3021], ["Ge", 0.625, 0.625, 0.3021], ["Ge", 0.875, 0.875, 0.3021], ["Ge", 0.0, 0.0, 0.2589], ["Ge", 0.25, 0.25, 0.2589], ["Ge", 0.0, 0.5, 0.2589], ["Ge", 0.25, 0.75, 0.2589], ["Ge", 0.5, 0.0, 0.2589], ["Ge", 0.75, 0.25, 0.2589], ["Ge", 0.5, 0.5, 0.2589], ["Ge", 0.75, 0.75, 0.2589], ["Ge", 0.125, 0.375, 0.2158], ["Ge", 0.375, 0.125, 0.2158], ["Ge", 0.125, 0.875, 0.2158], ["Ge", 0.375, 0.625, 0.2158], ["Ge", 0.625, 0.375, 0.2158], ["Ge", 0.875, 0.125, 0.2158], ["Ge", 0.625, 0.875, 0.2158], ["Ge", 0.875, 0.625, 0.2158], ["Ge", 0.0, 0.25, 0.1726], ["Ge", 0.25, 0.0, 0.1726], ["Ge", 0.0, 0.75, 0.1726], ["Ge", 0.25, 0.5, 0.1726], ["Ge", 0.5, 0.25, 0.1726], ["Ge", 0.75, 0.0, 0.1726], ["Ge", 0.5, 0.75, 0.1726], ["Ge", 0.75, 0.5, 0.1726], ["Ge", 0.125, 0.125, 0.1295], ["Ge", 0.375, 0.375, 0.1295], ["Ge", 0.125, 0.625, 0.1295], ["Ge", 0.375, 0.875, 0.1295], ["Ge", 0.625, 0.125, 0.1295], ["Ge", 0.875, 0.375, 0.1295], ["Ge", 0.625, 0.625, 0.1295], ["Ge", 0.875, 0.875, 0.1295], ["Ge", 0.0048, 0.0027, 0.0858], ["Ge", 0.249, 0.2514, 0.083], ["Ge", 0.0058, 0.501, 0.0851], ["Ge", 0.2465, 0.7513, 0.0864], ["Ge", 0.5037, 0.9987, 0.0852], ["Ge", 0.7511, 0.2456, 0.0874], ["Ge", 0.5043, 0.4991, 0.0877], ["Ge", 0.7475, 0.7494, 0.0861], ["Ge", 0.1273, 0.3819, 0.0369], ["Ge", 0.3847, 0.1278, 0.0413], ["Ge", 0.1286, 0.8802, 0.0411], ["Ge", 0.377, 0.6244, 0.0476], ["Ge", 0.6357, 0.3796, 0.0455], ["Ge", 0.8853, 0.1344, 0.0431], ["Ge", 0.6272, 0.8714, 0.041], ["Ge", 0.8714, 0.6206, 0.0441], ["Ge", 0.9494, 0.3093, 0.0015], ["Ge", 0.2802, 0.987, 0.998], ["Ge", 0.9842, 0.7662, 0.001], ["Ge", 0.2894, 0.4876, 0.9985], ["Ge", 0.5007, 0.2738, 0.0007], ["Ge", 0.7842, 0.9793, 0.005], ["Ge", 0.4751, 0.7614, 0.0019], ["Ge", 0.786, 0.4657, 0.0005], ["O", 0.9092, 0.6167, 0.6692], ["O", 0.8999, 0.9709, 0.8034], ["O", 0.9234, 0.5781, 0.8306], ["O", 0.7268, 0.2799, 0.4835], ["O", 0.3372, 0.7013, 0.7009], ["O", 0.5223, 0.2621, 0.5226], ["O", 0.1711, 0.1554, 0.686], ["Si", 0.1081, 0.1878, 0.8505], ["O", 0.0039, 0.0115, 0.6594], ["Si", 0.7849, 0.8942, 0.7936], ["O", 0.4295, 0.4416, 0.6112], ["Si", 0.5393, 0.525, 0.6231], ["O", 0.8585, 0.1723, 0.7714], ["O", 0.8576, 0.9024, 0.4278], ["Si", 0.5415, 0.3171, 0.8036], ["Si", 0.725, 0.5019, 0.5646], ["O", 0.6326, 0.4498, 0.6493], ["O", 0.4788, 0.0467, 0.829], ["Si", 0.6261, 0.9563, 0.7282], ["O", 0.0113, 0.3648, 0.5564], ["O", 0.7744, 0.2395, 0.9131], ["Si", 0.2882, 0.0584, 0.9045], ["Si", 0.0258, 0.2281, 0.5733], ["Si", 0.9891, 0.6687, 0.7065], ["Si", 0.7994, 0.0828, 0.5813], ["O", 0.7227, 0.0286, 0.6179], ["O", 0.175, 0.7772, 0.4914], ["O", 0.3544, 0.8043, 0.6255], ["Si", 0.243, 0.6338, 0.731], ["Y", 0.2791, 0.4424, 0.8098], ["Si", 0.5052, 0.1311, 0.867], ["O", 0.0275, 0.039, 0.7388], ["Si", 0.9147, 0.2817, 0.9064], ["O", 0.8693, 0.972, 0.5583], ["Si", 0.1767, 0.7242, 0.8118], ["O", 0.3601, 0.7085, 0.895], ["O", 0.6009, 0.8348, 0.6024], ["O", 0.2861, 0.5766, 0.9552], ["O", 0.501, 0.6778, 0.9584], ["O", 0.3913, 0.1555, 0.8955], ["O", 0.8317, 0.3695, 0.73], ["Si", 0.666, 0.2617, 0.5284], ["O", 0.6727, 0.3126, 0.7848], ["O", 0.3862, 0.9794, 0.4721], ["O", 0.9108, 0.4128, 0.8883], ["O", 0.2453, 0.3644, 0.6536], ["O", 0.2247, 0.7341, 0.7655], ["Si", 0.1212, 0.7129, 0.5329], ["O", 0.5776, 0.7154, 0.5265], ["Y", 0.7889, 0.9667, 0.4914], ["O", 0.3091, 0.2438, 0.4801], ["O", 0.1821, 0.3033, 0.8424], ["O", 0.7181, 0.4796, 0.8528], ["O", 0.7509, 0.912, 0.7458], ["O", 0.6472, 0.0629, 0.4507], ["Si", 0.8646, 0.312, 0.6863], ["O", 0.5243, 0.9134, 0.7609], ["O", 0.8258, 0.5331, 0.5965], ["O", 0.9237, 0.3984, 0.6536], ["O", 0.12, 0.6173, 0.705], ["Si", 0.441, 0.1397, 0.6457], ["Si", 0.2907, 0.4584, 0.6201], ["Si", 0.8552, 0.4628, 0.8453], ["O", 0.561, 0.3155, 0.7086], ["O", 0.7204, 0.4792, 0.9543], ["O", 0.3515, 0.9342, 0.8957], ["O", 0.8083, 0.7584, 0.8032], ["Si", 0.2067, 0.2288, 0.6457], ["Si", 0.9639, 0.0794, 0.7807], ["Si", 0.0147, 0.8722, 0.6528], ["O", 0.1448, 0.1052, 0.4445], ["Si", 0.4436, 0.2952, 0.4828], ["O", 0.0882, 0.5735, 0.5281], ["O", 0.4899, 0.0182, 0.6278], ["O", 0.8839, 0.3669, 0.8099], ["O", 0.9938, 0.9851, 0.4841], ["Si", 0.9229, 0.525, 0.6325], ["O", 0.0988, 0.2313, 0.6149], ["O", 0.1783, 0.0866, 0.8764], ["O", 0.9787, 0.2729, 0.9507], ["O", 0.0683, 0.1298, 0.8078], ["O", 0.6053, 0.5591, 0.5815], ["O", 0.2022, 0.598, 0.8307], ["Si", 0.5338, 0.9251, 0.8106], ["Y", 0.1933, 0.0254, 0.5114], ["O", 0.0038, 0.7884, 0.5448], ["O", 0.4653, 0.2278, 0.7731], ["O", 0.2786, 0.5092, 0.7488], ["O", 0.6422, 0.9288, 0.528], ["O", 0.582, 0.2422, 0.9541], ["O", 0.9551, 0.21, 0.6939], ["O", 0.2741, 0.5896, 0.6365], ["Si", 0.0906, 0.4794, 0.5666], ["O", 0.7089, 0.3607, 0.5596], ["Si", 0.8956, 0.8338, 0.5724], ["O", 0.8965, 0.1814, 0.5892], ["O", 0.609, 0.0817, 0.8965], ["O", 0.3175, 0.1646, 0.624], ["Si", 0.6203, 0.3158, 0.6642], ["O", 0.7429, 0.5519, 0.5183], ["O", 0.3786, 0.8735, 0.9849], ["O", 0.62, 0.9115, 0.6809], ["O", 0.4411, 0.4374, 0.4749], ["O", 0.9938, 0.8086, 0.6957], ["O", 0.7282, 0.0543, 0.9627], ["O", 0.3896, 0.3723, 0.9853], ["Si", 0.9268, 0.6822, 0.7978], ["O", 0.4681, 0.8221, 0.8355], ["Si", 0.3651, 0.6877, 0.6538], ["Si", 0.2413, 0.838, 0.5976], ["O", 0.1374, 0.843, 0.6314], ["Si", 0.0416, 0.1012, 0.6953], ["O", 0.4983, 0.6389, 0.6478], ["O", 0.7487, 0.2576, 0.6651], ["O", 0.043, 0.5462, 0.6069], ["O", 0.0139, 0.6431, 0.9744], ["O", 0.5403, 0.2369, 0.6341], ["Si", 0.6764, 0.1495, 0.9324], ["O", 0.7574, 0.7558, 0.4761], ["O", 0.6083, 0.606, 0.4538], ["O", 0.512, 0.2399, 0.4436], ["Si", 0.6103, 0.9465, 0.6331], ["O", 0.2453, 0.9465, 0.5671], ["O", 0.6729, 0.9323, 0.821], ["O", 0.7777, 0.765, 0.5596], ["O", 0.4627, 0.5028, 0.9077], ["O", 0.9307, 0.6416, 0.7502], ["O", 0.9838, 0.1975, 0.8763], ["O", 0.5543, 0.2572, 0.8504], ["Si", 0.8107, 0.3057, 0.774], ["O", 0.12, 0.6065, 0.4357], ["O", 0.9138, 0.8314, 0.6202], ["O", 0.2467, 0.0602, 0.9525], ["Y", 0.6214, 0.4159, 0.9012], ["O", 0.2243, 0.4403, 0.5765], ["O", 0.4213, 0.1398, 0.6951], ["O", 0.0389, 0.7606, 0.8091], ["O", 0.6203, 0.0991, 0.7295], ["O", 0.0868, 0.1509, 0.5393], ["O", 0.8795, 0.8729, 0.9833], ["O", 0.2372, 0.8268, 0.8391], ["Si", 0.5131, 0.1939, 0.7285], ["Si", 0.6687, 0.6539, 0.4954], ["O", 0.2164, 0.7224, 0.5683], ["Si", 0.3543, 0.8209, 0.8658], ["O", 0.7183, 0.1365, 0.5441], ["Si", 0.64, 0.815, 0.5558], ["Si", 0.4029, 0.6138, 0.9276], ["O", 0.4698, 0.4324, 0.8116]]}, "definitions": "The barrier for holes is the channel's valence edge less the insulator's, and that for electrons is the insulator's conduction edge less the channel's. By our own rule, the glass's valence edge passes over one filled level for every 20 anions, which in oxides usually puts it 0.2 to 0.7 eV under the highest, and with nitrogen can put it further. Its conduction edge passes over up to as many empty levels that are spread over fewer than ten atoms.", "run_times": ["r²SCAN and HSE06 on the channel's crystal in our DFT code (8 atoms): 44 s on 16 vCPUs (Intel Xeon).", "melt, quench and vibrations of the glass with PET-MAD, 6 runs (115 atoms): 2,351 to 2,452 s each on 4 vCPUs (AMD EPYC).", "r²SCAN relaxation of the glass in our DFT code, 6 runs (115 atoms): 103 to 440 s each on 16 vCPUs (AMD EPYC).", "levels of the glass in our DFT code, once with HSE06 and twice with dielectric-dependent PBE0, 6 runs (115 atoms): 226 to 365 s each on 16 vCPUs (AMD EPYC).", "melt and quench of the insulator on the channel with PET-MAD, 10 runs (237 atoms): 557 to 1,557 s each on 16 vCPUs (AMD EPYC, Intel Xeon).", "r²SCAN relaxation of the stack in our DFT code, 10 runs (237 atoms): 223 to 497 s each on 16 vCPUs (AMD EPYC, Intel Xeon)."]}